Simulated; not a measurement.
{"formula": "MgCuIn3", "space_group": "P2_1/c", "property": "electric field gradients and quadrupole couplings", "method": {"name": "r²SCAN", "program": "dft", "known_error": "In our tests on 74 crystals, 83 quadrupole couplings of various elements lay typically 10% from the measured ones, and within 25% four times in five, though small ones can be far off."}, "notes": ["The gradients are for atoms at rest. Vzz is the tensor's principal value of largest size. A coupling is the size of eQVzz/h, for the isotope's tabulated quadrupole moment Q (Stone, IAEA, INDC(NDS)-0833, 2021). A site's number counts its element's sites in the structure's order.", "Spin–orbit coupling is left out, which can move the gradients at and beside In. In our tests it moved some heavy elements' by next to nothing, and Bi's in Bi₂Se₃ by over half."], "caution": "Some of these results are doubtful; see the notes after them.", "values": {"sites": {"Mg": {"Vzz_1e21_V_per_m2": 0.91, "asymmetry": 0.85, "isotope": "25Mg", "quadrupole_coupling_size_MHz": 4.38, "highest_NQR_line_MHz": 1.19}, "Cu": {"Vzz_1e21_V_per_m2": -0.73, "asymmetry": 0.26, "Vzz_axis": "at 47° to its shortest bond (to Mg)", "isotope": "63Cu", "quadrupole_coupling_size_MHz": 3.87, "highest_NQR_line_MHz": 1.96}, "In1": {"Vzz_1e21_V_per_m2": 8.88, "asymmetry": 0.58, "isotope": "115In", "quadrupole_coupling_size_MHz": 166, "highest_NQR_line_MHz": 26.9}, "In2": {"Vzz_1e21_V_per_m2": -3.87, "asymmetry": 0.68, "isotope": "115In", "quadrupole_coupling_size_MHz": 72.3, "highest_NQR_line_MHz": 11.6}, "In3": {"Vzz_1e21_V_per_m2": -5.47, "asymmetry": 0.89, "isotope": "115In", "quadrupole_coupling_size_MHz": 102, "highest_NQR_line_MHz": 15.9}}}, "structure": {"cell": {"a": 8.034, "b": 5.809, "c": 9.406, "beta": 107.26}, "sites": [["Mg", "4e", 0.1229, 0.2469, 0.1556], ["Cu", "4e", 0.1967, 0.0018, 0.4202], ["In", "4e", 0.1295, 0.7454, 0.1583], ["In", "4e", 0.3064, 0.0192, 0.9531], ["In", "4e", 0.4947, 0.5024, 0.1684]], "relaxed_in": "r²SCAN", "starting_structure": "a calculated one from the Alexandria database"}, "ground_state": {"method": "r²SCAN", "program": "dft", "energy_above_hull_meV_per_atom": 62, "magnetic_order": "none"}, "notes_on_the_results": {"notes": ["At Cu, a coarser mesh of k-points changes the gradient by 6%.", "By Löwdin's projections, Cu's d orbitals hold 9.77 electrons, and dxy + dx²−y² − (dxz + dyz)/2 − dz² is +0.01, with z along the axis of Vzz. These counts move charge from anions to cations, so they compare only between sites with like neighbours, and to about 0.03 electron. A positive imbalance makes Vzz more positive, but uneven p orbitals, which aren't counted, often outweigh it.", "At Mg, In1, In2 and In3, a coarser mesh of k-points may change the gradient by up to a quarter, or by 0.04 × 10²¹ V/m² where it is small.", "Where the asymmetry is near 1, Vzz's sign and axis say little."]}, "run_times": {"this_property": ["r²SCAN single point with electric field gradients, 2 runs (20 atoms): 40 s (240 k-points) and 91 s (448 k-points) on 16 vCPUs (Intel Xeon).", "r²SCAN single point (20 atoms, 240 k-points): 94 s on 16 vCPUs (Intel Xeon).", "Together these used 60 vCPU-minutes."]}}